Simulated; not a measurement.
{"formula": "Cu3(PO4)F3", "space_group": "R3", "property": "altermagnetism and spin splitting", "method": {"name": "r²SCAN+U (U = 3 eV on Cu)", "program": "dft", "known_error": "Its classing of a given order agreed with a second analysis for all 137 antiferromagnets in our tests, so it is as sure as the calculated order and structure."}, "notes": ["The remaining notes are on the crystal's structure and ground state.", "In our tests on ten oxides and oxychlorides of divalent Cu, the gap in r²SCAN with a U missed measured ones by 0.4 eV on average, and was from 1.0 too narrow to 0.4 too wide.", "r²SCAN+U can choose the wrong magnetic order, or give one to a crystal that really has none."], "values": {"is_altermagnet": false, "largest_spin_moment_within_a_sphere_μB": 0.74}, "structure": {"cell": {"a": 11.062, "c": 4.487}, "sites": [["Cu", "9b", 0.0319, 0.1866, 0], ["P", "3a", 0, 0, 0.5499], ["O", "3a", 0, 0, 0.1951], ["O", "9b", 0.0409, 0.8936, 0.6592], ["F", "9b", 0.1319, 0.3834, 0.9506]], "relaxed_in": "r²SCAN+U (U = 3 eV on Cu)", "starting_structure": "a calculated one from the Open Quantum Materials Database"}, "ground_state": {"method": "r²SCAN+U", "program": "dft", "energy_above_hull_meV_per_atom": 140, "magnetic_order": "antiferromagnetic"}, "notes_on_the_results": {"notes": ["In the calculated order, spins are parallel out to 3.31 Å, and opposed in all of the Cu–Cu pairs at 3.50 Å and in none at 4.35 Å. The real crystal's pattern can be another.", "It isn't an altermagnet, since a translation takes one spin's atoms to the other's, which makes the two spins' bands the same at every k-point. None of the orders that were searched is one."]}}